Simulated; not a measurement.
{"formula": "La3Pt4Zn2", "space_group": "C2/m", "property": "Bader charges", "method": {"name": "r²SCAN, with Bader's analysis of the density", "program": "our DFT code", "known_error": "In our tests on over 100 crystals, our DFT code's and VASP's mean charges of an element differed by 0.01 e in the median, and by about 0.3 e at most, in perchlorates, where our DFT code's match a calculation with all the electrons."}, "notes": ["Sites are numbered by element in the order of the structure's list, and are given only where an element's atoms differ by 0.05 e or more.", "A Bader charge is not an oxidation state: in a salt it's usually smaller, and in an alloy it also counts how the atoms share the space.", "Our own script averages the atoms' charges, and gives any maximum of the density on a bond between two like atoms of a non-metal or metalloid to those atoms.", "Electrons between the atoms, as in an electride, count as an atom's unless the density has a maximum there.", "The values leave out spin–orbit coupling."], "values": {"mean_charges_e": {"La": 1.6, "Pt": -1.3, "Zn": 0.2}, "charges_of_unlike_sites_e": {"La1": 1.65, "La2": 1.58, "Pt1": -1.34, "Pt2": -1.26}, "mean_basin_volumes_Å3": {"La": 20.9, "Pt": 26.4, "Zn": 15.2}}, "structure": {"cell": {"a": 11.512, "b": 4.294, "c": 8.832, "beta": 114.62}, "sites": [["La", "2a", 0, 0, 0], ["La", "4i", 0.3608, 0, 0.3051], ["Pt", "4i", 0.082, 0, 0.4119], ["Pt", "4i", 0.2945, 0, 0.9286], ["Zn", "4i", 0.335, 0, 0.6634]], "relaxed_in": "r²SCAN", "starting_structure": "a calculated one from the Alexandria database"}, "ground_state": {"method": "r²SCAN", "program": "our DFT code", "energy_above_hull_meV_per_atom": 20, "magnetic_order": "none"}, "run_times": {"this_property": ["Our DFT code, r²SCAN single point with Bader charges (9 atoms, 480 k-points): 19 s on 16 vCPUs (AMD EPYC)."]}}